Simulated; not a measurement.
{"series": "Ions by the loss of Br from Mo(NtBu)ₙBr2, in the gas", "what_changes": "the number of NtBu ligands, n", "about": "These values are gathered from the members' own records, and the series may have further members that aren't given here. A pair of members is compared in the methods that have both. The methods disagree on it if two put it in opposite orders, each by more than any stated margin, and it's otherwise too close to tell if one is within that margin. Signs are counted likewise. A percentage is null where the mean size is within the margin. Agreement between methods doesn't show that they're right.", "quantities": [{"quantity": "the threshold at 0 K of dissociative attachment, with the electron on what is lost, in eV", "methods_and_checks": ["A threshold is the least energy that an electron has to bring for the parts at rest, with no barrier or resonance calculated, and a negative one means that the step gives out energy. Single points in PySCF, in a triple-zeta basis with diffuse functions (quadruple zeta for CCSD(T)), on ωB97X-D3(BJ) structures, with a shared spin–orbit shift and, unless the value is vertical, zero-point energy. A member may never have been made. Each ion has the lowest form that any start reached. Other isomers weren't searched for, and may lie lower. Thresholds of attachment aren't checked against measurements."], "members": [{"member": "e⁻ + MoBr2 → MoBr + Br⁻", "ωB97M-V": -0.01, "PBE0-D3(BJ)": 0.02, "r²SCAN-D4": 0.04, "B2GP-PLYP-D3(BJ)": 0.12, "CCSD(T)": 0.02}, {"member": "e⁻ + Mo(NtBu)Br2 → Mo(NtBu)Br + Br⁻", "ωB97M-V": 0.34, "PBE0-D3(BJ)": 0.37, "r²SCAN-D4": 0.37, "B2GP-PLYP-D3(BJ)": 0.55}, {"member": "e⁻ + Mo(NtBu)2Br2 → Mo(NtBu)2Br + Br⁻", "note": "In the reference determinant of B2GP-PLYP-D3(BJ), Mo(NtBu)2Br is a mixture of spins (⟨S²⟩ is 0.91, against 0.75 for a pure doublet), which makes B2GP-PLYP-D3(BJ) less sure.", "ωB97M-V": 0.22, "PBE0-D3(BJ)": 0.38, "r²SCAN-D4": 0.42, "B2GP-PLYP-D3(BJ)": 0.83}], "agreement": {"margin": 0.05, "all methods": {"on_each_member's_sign": {"agree": 2, "disagree": 0, "too_close_to_tell": 1}, "on_each_pair's_order": {"agree": 2, "disagree": 1}}, "PBE0-D3(BJ) against ωB97M-V": {"on_each_member's_sign": {"agree": 2, "disagree": 0, "too_close_to_tell": 1}, "on_each_pair's_order": {"agree": 2, "disagree": 0, "too_close_to_tell": 1}, "mean_difference": 0.0733, "mean_absolute_difference_as_percent_of_the_mean_size": 38.6, "mean_absolute_difference_in_changes_between_members_as_percent_of_their_mean_size": 37.1}, "r²SCAN-D4 against ωB97M-V": {"on_each_member's_sign": {"agree": 2, "disagree": 0, "too_close_to_tell": 1}, "on_each_pair's_order": {"agree": 2, "disagree": 0, "too_close_to_tell": 1}, "mean_difference": 0.0933, "mean_absolute_difference_as_percent_of_the_mean_size": 49.1, "mean_absolute_difference_in_changes_between_members_as_percent_of_their_mean_size": 48.6}, "B2GP-PLYP-D3(BJ) against ωB97M-V": {"on_each_member's_sign": {"agree": 2, "disagree": 0, "too_close_to_tell": 1}, "on_each_pair's_order": {"agree": 2, "disagree": 1}, "mean_difference": 0.317, "mean_absolute_difference_as_percent_of_the_mean_size": 166.7, "mean_absolute_difference_in_changes_between_members_as_percent_of_their_mean_size": 137.1}}}, {"quantity": "the threshold at 0 K of dissociative ionisation, in eV", "methods_and_checks": ["A threshold is the least energy that an electron has to bring for the parts at rest, with no barrier or resonance calculated, and a negative one means that the step gives out energy. Single points in PySCF, in a triple-zeta basis with diffuse functions (quadruple zeta for CCSD(T)), on ωB97X-D3(BJ) structures, with a shared spin–orbit shift and, unless the value is vertical, zero-point energy. A member may never have been made. Each ion has the lowest form that any start reached. Other isomers weren't searched for, and may lie lower. The check that follows covers only the members that are marked as within it. On 16 measured thresholds of dissociative ionisation (of halomethanes, three hydrides and three carbonyls), ωB97M-V is off by a mean of 0.25 eV (2.1%), which passes the limit of 3% that was set beforehand, as do its trends."], "members": [{"member": "e⁻ + MoBr2 → MoBr⁺ + Br + 2 e⁻", "ωB97M-V": 11.17, "PBE0-D3(BJ)": 11.37, "r²SCAN-D4": 11.6, "B2GP-PLYP-D3(BJ)": 11.34, "CCSD(T)": 11.38}, {"member": "e⁻ + Mo(NtBu)Br2 → Mo(NtBu)Br⁺ + Br + 2 e⁻", "note": "In the reference determinant of B2GP-PLYP-D3(BJ), Mo(NtBu)Br⁺ is a mixture of spins (⟨S²⟩ is 2.29, against 2.00 for a pure triplet), which makes B2GP-PLYP-D3(BJ) less sure.", "ωB97M-V": 10.83, "PBE0-D3(BJ)": 10.87, "r²SCAN-D4": 10.91, "B2GP-PLYP-D3(BJ)": 11.0}, {"member": "e⁻ + Mo(NtBu)2Br2 → Mo(NtBu)2Br⁺ + Br + 2 e⁻", "ωB97M-V": 10.78, "PBE0-D3(BJ)": 10.81, "r²SCAN-D4": 10.85, "B2GP-PLYP-D3(BJ)": 10.81}], "agreement": {"margin": 0.05, "all methods": {"on_each_member's_sign": {"agree": 3, "disagree": 0}, "on_each_pair's_order": {"agree": 2, "disagree": 0, "too_close_to_tell": 1}}, "PBE0-D3(BJ) against ωB97M-V": {"on_each_member's_sign": {"agree": 3, "disagree": 0}, "on_each_pair's_order": {"agree": 2, "disagree": 0, "too_close_to_tell": 1}, "mean_difference": 0.09, "mean_absolute_difference_as_percent_of_the_mean_size": 0.8, "mean_absolute_difference_in_changes_between_members_as_percent_of_their_mean_size": 43.6}, "r²SCAN-D4 against ωB97M-V": {"on_each_member's_sign": {"agree": 3, "disagree": 0}, "on_each_pair's_order": {"agree": 2, "disagree": 0, "too_close_to_tell": 1}, "mean_difference": 0.193, "mean_absolute_difference_as_percent_of_the_mean_size": 1.8, "mean_absolute_difference_in_changes_between_members_as_percent_of_their_mean_size": 92.3}, "B2GP-PLYP-D3(BJ) against ωB97M-V": {"on_each_member's_sign": {"agree": 3, "disagree": 0}, "on_each_pair's_order": {"agree": 2, "disagree": 0, "too_close_to_tell": 1}, "mean_difference": 0.123, "mean_absolute_difference_as_percent_of_the_mean_size": 1.1, "mean_absolute_difference_in_changes_between_members_as_percent_of_their_mean_size": 35.9}}}, {"quantity": "the threshold at 0 K of dissociative attachment, with the electron on what remains, in eV", "methods_and_checks": ["A threshold is the least energy that an electron has to bring for the parts at rest, with no barrier or resonance calculated, and a negative one means that the step gives out energy. Single points in PySCF, in a triple-zeta basis with diffuse functions (quadruple zeta for CCSD(T)), on ωB97X-D3(BJ) structures, with a shared spin–orbit shift and, unless the value is vertical, zero-point energy. A member may never have been made. Each ion has the lowest form that any start reached. Other isomers weren't searched for, and may lie lower. Thresholds of attachment aren't checked against measurements."], "members": [{"member": "e⁻ + MoBr2 → MoBr⁻ + Br", "ωB97M-V": 1.98, "PBE0-D3(BJ)": 2.02, "r²SCAN-D4": 2.06, "B2GP-PLYP-D3(BJ)": 2.16, "CCSD(T)": 1.92}, {"member": "e⁻ + Mo(NtBu)Br2 → Mo(NtBu)Br⁻ + Br", "note": "In the reference determinant of B2GP-PLYP-D3(BJ), Mo(NtBu)Br⁻ is a mixture of spins (⟨S²⟩ is 2.18, against 2.00 for a pure triplet), which makes B2GP-PLYP-D3(BJ) less sure.", "ωB97M-V": 2.16, "PBE0-D3(BJ)": 2.59, "r²SCAN-D4": 2.77, "B2GP-PLYP-D3(BJ)": 2.42}, {"member": "e⁻ + Mo(NtBu)2Br2 → Mo(NtBu)2Br⁻ + Br", "note": "ωB97M-V lies 0.44 eV outside the other functionals' range for this value, so the main value is unsure. In smaller compounds of transition metals where it did so, CCSD(T) usually lay towards the others.", "ωB97M-V": 1.67, "PBE0-D3(BJ)": 2.11, "r²SCAN-D4": 2.23, "B2GP-PLYP-D3(BJ)": 2.36}], "agreement": {"margin": 0.05, "all methods": {"on_each_member's_sign": {"agree": 3, "disagree": 0}, "on_each_pair's_order": {"agree": 2, "disagree": 1}}, "PBE0-D3(BJ) against ωB97M-V": {"on_each_member's_sign": {"agree": 3, "disagree": 0}, "on_each_pair's_order": {"agree": 2, "disagree": 1}, "mean_difference": 0.303, "mean_absolute_difference_as_percent_of_the_mean_size": 15.7, "mean_absolute_difference_in_changes_between_members_as_percent_of_their_mean_size": 81.6}, "r²SCAN-D4 against ωB97M-V": {"on_each_member's_sign": {"agree": 3, "disagree": 0}, "on_each_pair's_order": {"agree": 2, "disagree": 1}, "mean_difference": 0.417, "mean_absolute_difference_as_percent_of_the_mean_size": 21.5, "mean_absolute_difference_in_changes_between_members_as_percent_of_their_mean_size": 108.2}, "B2GP-PLYP-D3(BJ) against ωB97M-V": {"on_each_member's_sign": {"agree": 3, "disagree": 0}, "on_each_pair's_order": {"agree": 2, "disagree": 1}, "mean_difference": 0.377, "mean_absolute_difference_as_percent_of_the_mean_size": 19.4, "mean_absolute_difference_in_changes_between_members_as_percent_of_their_mean_size": 104.1}}}]}